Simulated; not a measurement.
{"material": "amorphous Sb₄₀In₁₂Te₂₇Se₂₁", "family": "selector and phase-change alloys", "design": {"base": "Sb", "second": "Te", "second_percent": 27, "third": "In", "third_percent": 12, "fourth": "Se", "fourth_percent": 21}, "nominal_atomic_percent": {"In": 12.0, "Sb": 40.0, "Se": 21.0, "Te": 27.0}, "method": "One cell of this glass, which learned potentials quenched from the melt and DFT then relaxed. One cell's values scatter about the glass's. The melts were cooled under a load, which was chosen to bring six trial glasses near their measured densities. So fast a quench leaves more disorder than a real glass has, and the composition may really crystallise or unmix. VASP then calculated the cells in r²SCAN+rVV10 at one k-point, without spin. A cell counts as relaxed if no force is over 0.15 eV/Å. A learned potential proposes how the ions follow a strain or a field, and directions in which it slides are pinned. That can leave one cell's modulus a fifth too high. The moduli are Voigt's averages, an upper bound. Neighbours are counted within 0.4 Å of the sum of their covalent radii but not across four-membered rings, and their means are over the atoms. The mean bond length averages each kind of bond's median. The formation energy is from the elements' crystals and molecules, whose runs had their own cutoff and k-meshes, with no correction. The electrons' responses are plain r²SCAN's. The spectrum is of independent electrons on a finer mesh, with the empty bands raised by HSE06's shift. Tauc's line is fitted where α is 100,000 to 400,000 per cm. The index is at 1550 nm, from that spectrum alone. The index leaves out the defects' absorption, below the Tauc gap or under 0.25 eV in r²SCAN. A nearly gapless cell's index can be a fifth from the others'.", "check_against_measurements": {"summary": "Against measurements on chalcogenide films and glasses, this method's mean error, and its root-mean-square error in a change, were: density 3% low and 4% (32 cases, and 1 with no value); Young's modulus 14% low and 20% (32 cases); index 7% high and 11% (18 cases); dielectric constant κ 4% high and 24% (8 cases, and 2 with no value); Tauc gap 22% low and 29% (27 cases). Over amorphous materials of all sorts, they were 1% high and 2% for 50 bond lengths, and 1% high and 13% for 53 coordination numbers. Between like materials the Tauc gap did no better than predicting no change. There were too few cases to judge dielectric constant κ. No formation energy or thermal conductivity was compared.", "properties": {"density": {"bar": "met", "least_change_taken_as_resolved": "10%"}, "Young's modulus": {"bar": "missed, with an error in a change of 20%, against a bar of 13% and 44% for predicting no change", "least_change_taken_as_resolved": "22%"}, "refractive index": {"bar": "missed, with an error in a change of 11%, against a bar of 3.5% and 22% for predicting no change", "least_change_taken_as_resolved": "13%"}, "mean bond length": {"bar": "missed, with an error in a change of 2.7% among films, against a bar of 2% and 22% for predicting no change", "least_change_taken_as_resolved": "4%"}, "mean coordination number": {"bar": "missed, with an error in a change of 13% (15% among films), against a bar of 10% and 69% for predicting no change", "least_change_taken_as_resolved": "17%"}}, "failed": {"Tauc gap, between like materials": "an error in a change of 29%, against a bar of 9% and 24% for predicting no change"}}, "doubts": ["Its gap in r²SCAN is under 0.25 eV on the spectrum's finer mesh, and defect levels often inflate such a cell's ε∞, which here is 18.2."], "atoms_in_the_cell": {"In": 12, "Sb": 40, "Se": 21, "Te": 27}, "density_g_per_cm3": 5.778, "youngs_modulus_gpa": 26.068, "mean_coordination": 3.02, "mean_bond_length_angstrom": 2.835, "formation_energy_ev_per_atom": -0.127, "static_dielectric_constant": 42.705, "refractive_index": 4.675, "tauc_gap_ev": 0.656, "bulk_modulus_gpa": 22.205, "shear_modulus_gpa": 9.993, "electronic_dielectric_constant": 18.166, "hse06_gap_between_levels_at_gamma_ev": 0.779, "failures": [], "structure_from_the_learned_potential": {"cubic_cell_side_angstrom": 14.626, "positions_angstrom": {"In": [[8.08, 3.52, 8.421], [3.731, 13.234, 4.064], [0.318, 0.808, 4.332], [0.969, 2.904, 0.38], [13.173, 4.326, 11.504], [4.773, 10.052, 2.009], [9.927, 6.978, 6.0], [7.756, 0.019, 3.689], [8.315, 1.034, 11.684], [6.814, 10.748, 5.617], [6.601, 9.08, 13.375], [2.218, 6.039, 9.695]], "Sb": [[8.094, 12.428, 13.797], [8.86, 6.282, 10.753], [3.328, 0.948, 7.202], [4.657, 2.142, 2.904], [12.591, 1.791, 10.205], [7.484, 6.309, 13.219], [6.135, 10.885, 10.086], [0.387, 9.787, 2.806], [12.722, 14.293, 0.71], [8.91, 11.266, 1.77], [11.444, 9.286, 5.439], [12.275, 13.907, 11.634], [10.141, 6.211, 14.328], [10.232, 3.302, 14.016], [4.634, 4.985, 6.446], [11.084, 13.006, 9.082], [3.213, 4.332, 4.042], [11.689, 4.985, 2.598], [7.421, 3.555, 14.466], [7.433, 14.229, 7.679], [9.901, 1.979, 5.357], [13.802, 6.849, 0.174], [11.992, 12.82, 4.324], [3.968, 8.703, 12.103], [2.711, 13.894, 14.258], [6.167, 6.775, 4.76], [5.348, 4.018, 11.13], [0.591, 0.731, 9.341], [8.554, 9.138, 9.779], [13.944, 8.114, 6.223], [2.982, 12.094, 11.978], [12.08, 3.237, 6.777], [7.632, 3.906, 2.746], [10.799, 9.611, 0.321], [1.687, 2.307, 11.446], [1.753, 10.734, 8.609], [4.157, 1.289, 12.729], [13.137, 7.439, 8.991], [2.036, 7.411, 3.284], [0.804, 9.318, 14.603]], "Se": [[3.539, 6.127, 11.979], [0.409, 5.707, 2.15], [6.487, 1.827, 9.814], [12.68, 0.264, 5.735], [7.773, 3.532, 5.838], [10.229, 2.778, 2.683], [10.6, 13.817, 2.328], [0.357, 4.957, 13.314], [14.395, 5.082, 9.197], [8.947, 10.043, 12.553], [3.322, 3.484, 9.527], [9.725, 3.272, 11.409], [4.683, 8.786, 9.618], [6.559, 5.581, 9.317], [5.211, 0.729, 5.353], [2.617, 0.568, 2.626], [6.081, 12.239, 3.398], [10.332, 14.484, 13.218], [0.512, 0.606, 13.565], [5.361, 5.643, 2.515], [2.593, 11.441, 2.326]], "Te": [[9.916, 1.204, 8.258], [13.555, 2.295, 2.159], [2.696, 6.908, 7.102], [3.708, 3.436, 0.293], [10.586, 5.261, 8.151], [11.675, 6.84, 11.952], [14.067, 10.862, 6.989], [5.278, 11.722, 14.134], [3.25, 7.81, 0.744], [11.136, 10.046, 8.939], [12.157, 8.444, 2.765], [1.477, 2.807, 6.026], [9.235, 6.315, 3.284], [6.914, 0.624, 14.185], [4.549, 13.924, 10.559], [1.893, 13.341, 6.221], [5.265, 11.985, 7.631], [0.482, 12.657, 10.393], [7.638, 8.309, 7.101], [7.286, 8.838, 1.52], [14.371, 13.053, 2.69], [4.515, 9.048, 4.761], [13.237, 5.057, 5.01], [8.444, 13.085, 10.145], [9.046, 12.58, 5.955], [12.789, 11.347, 14.074], [0.682, 8.74, 10.397]]}}, "structure_relaxed_by_dft": {"cubic_cell_side_angstrom": 14.831, "positions_angstrom": {"In": [[8.474, 3.311, 8.638], [3.8, 13.538, 4.322], [0.449, 0.722, 4.223], [1.036, 3.131, 0.297], [13.53, 4.395, 11.792], [4.64, 10.299, 2.078], [10.17, 7.055, 6.222], [8.029, 14.749, 3.528], [8.453, 0.862, 11.995], [6.909, 10.934, 5.659], [6.951, 8.564, 13.543], [2.432, 6.09, 9.92]], "Sb": [[7.534, 12.569, 13.757], [9.153, 6.642, 10.514], [3.062, 1.058, 7.405], [4.718, 2.204, 3.232], [12.538, 1.882, 10.75], [7.789, 5.894, 13.02], [6.029, 11.449, 10.339], [0.21, 10.058, 2.804], [12.825, 0.443, 0.66], [8.816, 11.557, 1.38], [11.815, 9.3, 5.581], [12.387, 13.959, 12.084], [10.293, 6.038, 14.421], [10.371, 3.127, 14.416], [4.69, 5.008, 6.545], [11.473, 12.991, 9.392], [3.175, 4.451, 4.142], [11.773, 5.499, 2.722], [7.629, 3.719, 0.235], [7.943, 14.385, 7.672], [10.208, 1.839, 5.368], [13.995, 7.088, 0.195], [12.282, 12.993, 3.823], [4.197, 8.797, 12.644], [2.447, 14.162, 14.44], [6.16, 6.857, 4.807], [5.7, 4.06, 11.238], [0.428, 0.942, 9.508], [8.633, 9.399, 9.739], [14.317, 8.073, 6.313], [2.479, 12.285, 12.234], [12.33, 3.159, 6.795], [7.88, 4.006, 3.058], [10.626, 9.719, 14.724], [1.777, 2.428, 11.526], [1.768, 10.949, 8.716], [4.169, 1.252, 13.015], [13.483, 7.417, 9.095], [1.8, 7.718, 3.477], [0.74, 9.54, 14.8]], "Se": [[3.865, 6.226, 12.13], [0.36, 5.947, 2.233], [6.737, 1.726, 10.082], [12.944, 0.099, 5.418], [7.993, 3.123, 6.067], [10.446, 3.05, 2.945], [10.747, 14.247, 2.16], [0.493, 5.284, 13.561], [14.8, 5.104, 9.464], [9.003, 10.005, 12.589], [3.512, 3.548, 9.692], [10.0, 3.019, 11.819], [4.529, 9.362, 10.085], [6.892, 5.481, 9.312], [5.128, 0.855, 5.601], [2.765, 0.571, 2.68], [6.017, 12.454, 3.423], [10.223, 14.251, 13.443], [0.357, 0.924, 13.716], [5.396, 5.705, 2.602], [2.436, 11.639, 2.762]], "Te": [[10.452, 1.031, 8.373], [13.897, 2.617, 2.258], [3.063, 7.098, 7.418], [3.821, 3.321, 0.255], [10.866, 5.137, 8.279], [11.885, 6.821, 12.137], [14.548, 10.873, 6.806], [4.775, 11.854, 14.337], [3.162, 8.017, 0.956], [11.331, 10.03, 9.223], [12.108, 8.613, 2.812], [1.385, 2.886, 5.981], [9.241, 6.556, 3.499], [6.946, 0.475, 14.474], [4.248, 13.813, 10.666], [1.788, 13.606, 6.311], [5.461, 12.274, 7.696], [0.303, 12.99, 10.302], [7.811, 8.461, 7.11], [7.262, 9.158, 1.508], [14.528, 13.431, 2.042], [4.609, 9.196, 4.856], [13.359, 5.171, 5.104], [8.764, 13.186, 10.172], [9.267, 12.669, 5.819], [12.86, 11.139, 13.918], [0.723, 8.887, 10.443]]}}, "run_times": ["melt and quench on a learned NEP in LAMMPS, and an anneal on PET-MAD-S 1.6, 6 runs (100 atoms): 1,339 to 1,765 s each on 4 vCPUs (AMD EPYC).", "r²SCAN+rVV10 relaxation in VASP, 6 runs (100 atoms): 1,028 to 2,265 s each on 16 vCPUs (AMD EPYC, Intel Xeon).", "r²SCAN response to a field in VASP, 3 runs (100 atoms): 2,423 to 5,053 s each on 16 vCPUs (AMD EPYC).", "r²SCAN+rVV10 force constants in VASP, 3 runs (100 atoms): 601 to 838 s each on 16 vCPUs (AMD EPYC, Intel Xeon).", "r²SCAN+rVV10 elastic constants in VASP, 6 runs (100 atoms): 1,201 to 2,270 s each on 16 vCPUs (AMD EPYC, Intel Xeon).", "HSE06 levels in VASP, 4 runs (100 atoms): 162 to 211 s each on 16 vCPUs (AMD EPYC, Intel Xeon).", "r²SCAN optical spectrum in VASP, 4 runs (100 atoms): 545 to 964 s each on 16 vCPUs (AMD EPYC, Intel Xeon).", "r²SCAN response to a field in VASP, with no result: 89 s on 16 vCPUs (AMD EPYC)."]}